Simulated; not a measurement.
{"formula": "Zr2TaC2", "space_group": "C2/c", "property": "electric field gradients and quadrupole couplings", "method": {"name": "r²SCAN", "program": "dft", "known_error": "In our tests on 74 crystals, 83 quadrupole couplings of various elements lay typically 10% from the measured ones, and within 25% four times in five, though small ones can be far off."}, "notes": ["The gradients are for atoms at rest. Vzz is the tensor's principal value of largest size. A coupling is the size of eQVzz/h, for the isotope's tabulated quadrupole moment Q (Stone, IAEA, INDC(NDS)-0833, 2021). A site's number counts its element's sites in the structure's order.", "Spin–orbit coupling is left out, which can move the gradients at and beside Ta. In our tests it moved some heavy elements' by next to nothing, and Bi's in Bi₂Se₃ by over half."], "caution": "Some of these results are doubtful; see the notes after them.", "structure": {"cell": {"a": 5.589, "b": 9.951, "c": 5.581, "beta": 107.77}, "sites": [["Zr", "4e", 0, 0.0766, 0.25], ["Zr", "4e", 0, 0.7542, 0.25], ["Ta", "4e", 0, 0.4403, 0.25], ["C", "8f", 0.2377, 0.4188, 0.0005]], "relaxed_in": "r²SCAN", "starting_structure": "a calculated one from the Alexandria database"}, "values": {"sites": {"Zr1": {"Vzz_1e21_V_per_m2": -8.15, "asymmetry": 0.41, "isotope": "91Zr", "quadrupole_coupling_size_MHz": 34.7, "highest_NQR_line_MHz": 10.1}, "Zr2": {"Vzz_1e21_V_per_m2": 15.2, "asymmetry": 0.06, "isotope": "91Zr", "quadrupole_coupling_size_MHz": 64.7, "highest_NQR_line_MHz": 19.4}, "Ta": {"Vzz_1e21_V_per_m2": -22.7, "asymmetry": 0.64, "Vzz_axis": "towards a neighbouring C", "isotope": "181Ta", "quadrupole_coupling_size_MHz": 1740, "highest_NQR_line_MHz": 357}, "C": {"Vzz_1e21_V_per_m2": 0.52, "asymmetry": 0.41}}}, "ground_state": {"method": "r²SCAN", "program": "dft", "energy_above_hull_meV_per_atom": 48, "magnetic_order": "none"}, "notes_on_the_results": {"notes": ["By Löwdin's projections, Ta's d orbitals hold 3.78 electrons, and dxy + dx²−y² − (dxz + dyz)/2 − dz² is +0.02, with z along the axis of Vzz. These counts move charge from anions to cations, so they compare only between sites with like neighbours, and to about 0.03 electron. A positive imbalance makes Vzz more positive, but uneven p orbitals, which aren't counted, often outweigh it.", "At Zr1, Zr2 and C, a coarser mesh of k-points may change the gradient by up to a quarter, or by 0.04 × 10²¹ V/m² where it is small."]}, "run_times": {"this_property": ["r²SCAN single point with electric field gradients, 2 runs (10 atoms): 15 s (1,440 k-points) and 24 s (2,700 k-points) on 16 vCPUs (AMD EPYC).", "r²SCAN single point (10 atoms, 600 k-points): 11 s on 16 vCPUs (AMD EPYC).", "Together these used 13 vCPU-minutes."]}}